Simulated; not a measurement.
{"material": "amorphous SiO₂/largely crystalline HfO₂ with an oxide layer of 50% Pa and 50% Ta, at 3.6×10¹⁴ cations/cm²", "family": "thinner and thicker dipole layers between amorphous silica and largely crystalline hafnia", "design": {"dopant": "Ta", "codopant": "Pa", "share": 50, "cations": 4}, "added_cations_1e14_per_cm2": {"Pa": 1.81, "Ta": 1.81}, "method": "Learned potentials made this structure. NEP89 quenched the two films, and PET-MAD relaxed them, and then, with every mass set to 25 u, melted the middle of the stack at 5000 K, held it at 3200 K for 4.5 ps, cooled it to 1400 K in 9 ps and then to 100 K, and relaxed it. r²SCAN at 500 eV (PAW, Γ point, dipole correction) then relaxed it for up to 12 steps, towards 0.12 eV/Å. Atoms tagged 0 stayed where the potentials put them, and those tagged 2 moved as one body. The undoped stacks' and crystalline oxides' values were calculated beforehand in the DFT code, with the same PAW files. A threshold shift is the vacuum step of a blank, which is the same stack with a layer of HfO₂, less this stack's. The blank's layer has as many cations as this one. What HSE06 adds to the blank is taken from a blank with eight. No cell was tested for whether bonds still join the silica to the hafnia.", "check_against_measurements": "At this dose the method failed its check. With La, Al and Y, mean shifts from the blank were 0.165 V off, where predicting no shift gives 0.166, though the three came out in the measured order. From the stack with no layer, which wasn't the check's zero, they were 0.05 V off. The measured values were interpolated or scaled from other doses, and the other elements and quantities are unchecked at this one. No measured shift was compared for Pa. Measured with Ta alone, in other stacks: about +0.1 V from a cap of unknown dose (Sato et al., VLSI Symposium 2008).", "limits": "There is no silicon channel, gate metal or fixed charge, and the layer was put at the interface by hand. The potentials have no explicit long-range electrostatics. PET-MAD's energies favour large dipoles more than r²SCAN's do, so it probably exaggerates differences between layers. The slab's free faces can set its gap. The melt's height is fixed by an assumed volume for each oxide, which the added thickness mostly repeats.", "note": "This is one small glass. Its step scatters from glass to glass by 0.6 to 1.2 V, depending on the layer, so only the mean of many is a prediction. A state's shares are as the DFT code divides it among the atoms, and another division would give other shares.", "zero_of_the_shifts": "The blank only adds HfO₂ to HfO₂, which should shift nothing, yet its vacuum step lies 0.21 ± 0.05 V from that of the stack with no layer, for an unknown cause. So the zero of these shifts is unsure by about that much, and those from the blank were mostly more negative than the measured ones.", "threshold_shift_of_all_cells_V": {"mean": -0.216, "standard_error": 0.064, "cells": 125, "mean_from_the_stack_with_no_layer": -0.003}, "r2SCAN": {"vacuum_step_hafnia_less_silica_eV": -1.255, "slab_gap_eV": 3.334, "highest_filled_state_shares": {"O": 0.95, "Si": 0.0, "Hf": 0.05, "Pa": 0.0, "Ta": 0.0}, "lowest_empty_state_shares": {"O": 0.11, "Si": 0.0, "Hf": 0.0, "Pa": 0.88, "Ta": 0.0}, "threshold_shift_V": -0.665, "largest_force_left_eV_per_angstrom": 0.091, "dopants": {"Pa": {"effective_coordination_number": 4.83, "oxygen_bond_angstrom": 2.149, "share_of_its_oxygens_on_Si": 0.38, "share_of_its_oxygens_on_Hf": 0.25}, "Ta": {"effective_coordination_number": 5.59, "oxygen_bond_angstrom": 1.972, "share_of_its_oxygens_on_Si": 0.17, "share_of_its_oxygens_on_Hf": 0.83}}, "Si_O_Si_bridges": 42, "oxygens_on_one_Si": 12, "O_O_bonds": 0}, "structure_from_the_learned_potentials": {"cell_angstrom": [10.5, 10.5, 28.0], "elements": "O O O O O O O O Si O Si O O O Si O Si O O Si O Si O O Si Si Si O O O Si O O O Si O Si O O O Si O O O O O O O O Si Si Si Si O Si O O O O Si O O Si O Si O Si O O O Si Si Hf O O Hf Hf O O O O Hf O O O O O Hf O Hf O O O O Hf O O Hf O Hf O Hf O O O O O O Hf O O O O Hf Hf Hf O Hf O O Hf O O O Hf O Hf O O O Hf Hf O O Hf O Hf O O O Hf O Hf O O O O Pa Ta O O O O O O Ta Pa O", "tags": "00101010110110110010100000011110010101010110100010100010111100111010101121212222121221211112112121121212221122221211212211212212212211211112121111111111111111", "positions_angstrom": [[5.346, 7.885, 5.448], [6.791, 5.822, 5.849], [6.734, 8.578, 9.37], [0.037, 2.566, 6.664], [6.262, 5.518, 12.316], [3.437, 4.273, 8.083], [10.347, 3.954, 14.704], [1.665, 0.792, 5.696], [2.853, 7.417, 13.396], [7.885, 1.38, 12.553], [1.586, 2.216, 6.458], [7.281, 5.075, 9.868], [1.417, 9.466, 10.25], [2.336, 8.826, 7.195], [7.569, 10.041, 9.252], [1.6, 3.199, 9.832], [7.77, 0.373, 6.297], [4.191, 5.452, 5.825], [6.42, 3.014, 11.095], [1.474, 7.513, 7.671], [2.432, 1.88, 11.963], [8.383, 5.905, 6.118], [7.542, 0.557, 7.892], [5.347, 9.317, 7.645], [9.937, 8.491, 5.908], [5.214, 8.133, 8.759], [2.143, 9.734, 5.834], [0.287, 3.454, 12.003], [6.858, 0.47, 10.35], [3.992, 8.339, 9.802], [10.4, 9.978, 10.692], [5.153, 6.782, 7.844], [8.458, 3.424, 7.984], [5.791, 0.817, 15.165], [2.932, 2.97, 8.898], [5.072, 1.192, 12.098], [5.375, 6.476, 6.247], [5.143, 7.564, 15.751], [8.534, 5.994, 7.744], [2.489, 7.6, 11.817], [9.028, 3.075, 6.486], [9.031, 3.999, 18.499], [9.821, 4.786, 9.838], [8.937, 9.77, 5.998], [10.178, 6.179, 12.078], [9.098, 7.178, 5.372], [3.725, 9.862, 5.392], [1.899, 6.135, 6.891], [9.161, 9.8, 9.622], [8.52, 4.809, 8.854], [3.893, 4.559, 13.879], [2.922, 4.879, 6.652], [5.168, 9.394, 6.016], [10.449, 7.977, 7.363], [6.622, 1.464, 11.573], [0.84, 8.941, 5.129], [3.42, 8.769, 14.032], [0.129, 1.1, 10.857], [10.002, 9.195, 12.04], [1.118, 2.342, 11.118], [6.382, 10.398, 5.583], [2.355, 1.893, 7.845], [2.424, 8.177, 10.313], [4.028, 2.532, 10.019], [6.928, 1.874, 15.494], [8.192, 1.866, 5.789], [3.986, 2.326, 11.665], [2.261, 3.598, 5.86], [1.756, 7.167, 9.225], [8.988, 4.465, 5.634], [9.901, 4.751, 11.458], [7.004, 4.487, 11.363], [3.856, 2.436, 22.446], [8.896, 9.028, 17.103], [2.567, 4.189, 22.816], [4.127, 10.241, 15.265], [1.191, 4.188, 21.346], [0.068, 9.438, 21.049], [7.848, 5.931, 20.855], [7.843, 9.433, 20.854], [1.682, 6.446, 16.977], [3.853, 9.436, 22.446], [8.413, 1.215, 15.431], [5.322, 5.937, 21.048], [5.007, 7.686, 22.867], [3.861, 2.811, 17.83], [2.595, 9.436, 20.863], [5.277, 4.037, 17.288], [2.346, 4.237, 14.214], [1.516, 2.398, 15.017], [8.319, 5.857, 14.121], [7.813, 7.685, 22.807], [3.046, 1.242, 14.736], [6.457, 4.076, 19.12], [1.19, 7.689, 21.347], [9.341, 7.036, 18.766], [2.562, 0.686, 22.817], [2.452, 9.532, 18.609], [1.367, 7.733, 19.188], [3.858, 5.936, 22.444], [6.688, 0.719, 19.276], [6.442, 4.188, 21.341], [10.218, 9.112, 14.931], [10.253, 7.689, 22.871], [5.009, 4.187, 22.868], [2.565, 7.689, 22.819], [0.954, 9.457, 17.286], [1.565, 4.328, 19.21], [9.101, 9.436, 22.438], [2.598, 5.94, 20.862], [0.071, 2.439, 21.05], [5.317, 9.439, 21.051], [3.568, 10.157, 17.115], [9.103, 2.438, 22.439], [8.992, 2.562, 13.72], [9.979, 0.164, 16.279], [5.004, 0.688, 22.87], [1.988, 2.586, 18.305], [7.811, 0.689, 22.803], [10.252, 0.687, 22.867], [10.471, 7.706, 17.358], [8.992, 0.791, 18.128], [7.814, 4.19, 22.816], [6.729, 7.566, 19.19], [6.434, 0.688, 21.338], [7.845, 2.445, 20.855], [7.7, 9.569, 18.654], [0.074, 5.939, 21.054], [10.256, 4.186, 22.869], [1.645, 0.781, 19.236], [1.188, 0.688, 21.345], [9.103, 5.935, 22.441], [6.725, 2.535, 17.0], [7.47, 8.176, 13.731], [6.437, 7.688, 21.337], [3.859, 7.924, 18.643], [2.568, 6.092, 18.76], [6.174, 9.243, 17.43], [1.67, 3.912, 16.583], [2.596, 2.434, 20.864], [7.982, 5.654, 18.747], [5.319, 2.439, 21.05], [7.904, 2.364, 18.737], [0.917, 1.586, 16.778], [9.972, 6.44, 15.832], [6.739, 5.924, 17.09], [4.235, 3.651, 12.588], [6.473, 6.434, 14.342], [0.985, 5.33, 15.446], [8.484, 4.135, 12.062], [4.863, 4.442, 15.209], [4.342, 5.644, 17.982], [1.52, 6.808, 14.162], [0.053, 1.332, 14.242], [7.23, 3.147, 14.527], [5.446, 7.52, 17.619], [9.611, 7.72, 13.573], [3.96, 6.178, 13.522]]}, "structure_after_r2SCAN": {"cell_angstrom": [10.5, 10.5, 28.0], "elements": "O O O O O O O O Si O Si O O O Si O Si O O Si O Si O O Si Si Si O O O Si O O O Si O Si O O O Si O O O O O O O O Si Si Si Si O Si O O O O Si O O Si O Si O Si O O O Si Si Hf O O Hf Hf O O O O Hf O O O O O Hf O Hf O O O O Hf O O Hf O Hf O Hf O O O O O O Hf O O O O Hf Hf Hf O Hf O O Hf O O O Hf O Hf O O O Hf Hf O O Hf O Hf O O O Hf O Hf O O O O Pa Ta O O O O O O Ta Pa O", "tags": "00101010110110110010100000011110010101010110100010100010111100111010101121212222121221211112112121121212221122221211212211212212212211211112121111111111111111", "positions_angstrom": [[5.346, 7.885, 5.448], [6.791, 5.822, 5.849], [6.725, 8.562, 9.375], [0.037, 2.566, 6.664], [6.164, 5.521, 12.246], [3.437, 4.273, 8.083], [10.244, 4.033, 14.611], [1.665, 0.792, 5.696], [2.776, 7.552, 13.297], [7.885, 1.37, 12.46], [1.586, 2.216, 6.458], [7.263, 5.089, 9.835], [1.392, 9.528, 10.11], [2.336, 8.826, 7.195], [7.531, 10.04, 9.239], [1.6, 3.234, 9.82], [7.77, 0.373, 6.297], [4.191, 5.452, 5.825], [6.403, 3.021, 11.051], [1.474, 7.513, 7.671], [2.384, 1.854, 11.916], [8.383, 5.905, 6.118], [7.542, 0.557, 7.892], [5.347, 9.317, 7.645], [9.937, 8.491, 5.908], [5.214, 8.133, 8.759], [2.143, 9.734, 5.834], [0.237, 3.441, 11.964], [6.768, 0.463, 10.307], [3.974, 8.374, 9.767], [10.386, 10.005, 10.609], [5.153, 6.782, 7.844], [8.458, 3.424, 7.984], [5.728, 0.943, 14.992], [2.932, 2.97, 8.898], [5.043, 1.225, 12.101], [5.375, 6.476, 6.247], [4.988, 7.757, 15.513], [8.534, 5.994, 7.744], [2.41, 7.696, 11.734], [9.028, 3.075, 6.486], [8.844, 4.215, 18.27], [9.826, 4.812, 9.818], [8.937, 9.77, 5.998], [10.208, 6.183, 12.083], [9.098, 7.178, 5.372], [3.725, 9.862, 5.392], [1.899, 6.135, 6.891], [9.121, 9.802, 9.591], [8.52, 4.809, 8.854], [3.779, 4.671, 13.7], [2.922, 4.879, 6.652], [5.168, 9.394, 6.016], [10.449, 7.977, 7.363], [6.585, 1.471, 11.53], [0.84, 8.941, 5.129], [3.297, 8.935, 13.892], [0.086, 1.127, 10.774], [10.032, 9.202, 11.959], [1.085, 2.347, 11.069], [6.382, 10.398, 5.583], [2.355, 1.893, 7.845], [2.398, 8.244, 10.237], [4.02, 2.479, 9.988], [6.798, 2.07, 15.286], [8.192, 1.866, 5.789], [3.937, 2.32, 11.629], [2.261, 3.598, 5.86], [1.742, 7.168, 9.218], [8.988, 4.465, 5.634], [9.896, 4.78, 11.433], [6.956, 4.501, 11.32], [3.659, 2.667, 22.201], [8.737, 9.27, 16.95], [2.37, 4.42, 22.571], [4.077, 10.365, 15.133], [0.993, 4.419, 21.101], [-0.129, 9.669, 20.804], [7.651, 6.162, 20.61], [7.645, 9.664, 20.61], [1.507, 6.612, 16.77], [3.656, 9.667, 22.201], [8.306, 1.446, 15.299], [5.124, 6.168, 20.803], [4.81, 7.917, 22.622], [3.744, 2.944, 17.754], [2.397, 9.667, 20.618], [5.073, 4.187, 17.134], [2.218, 4.378, 14.002], [1.452, 2.516, 14.862], [8.2, 5.946, 13.986], [7.615, 7.916, 22.562], [3.012, 1.398, 14.632], [6.265, 4.312, 18.888], [0.992, 7.92, 21.103], [9.207, 7.179, 18.441], [2.364, 0.917, 22.572], [2.29, 9.738, 18.404], [1.186, 7.949, 18.941], [3.661, 6.167, 22.199], [6.484, 0.959, 19.023], [6.244, 4.418, 21.096], [10.084, 9.165, 14.877], [10.056, 7.92, 22.626], [4.812, 4.418, 22.623], [2.367, 7.92, 22.574], [0.832, 9.671, 17.059], [1.376, 4.556, 18.98], [8.904, 9.667, 22.194], [2.401, 6.171, 20.617], [-0.126, 2.669, 20.805], [5.12, 9.669, 20.806], [3.443, 10.36, 16.95], [8.906, 2.668, 22.194], [8.926, 2.644, 13.599], [9.877, 0.371, 16.116], [4.807, 0.918, 22.625], [1.852, 2.787, 18.17], [7.614, 0.92, 22.558], [10.054, 0.918, 22.622], [10.316, 7.925, 17.049], [8.841, 1.023, 17.946], [7.617, 4.42, 22.571], [6.555, 7.786, 18.94], [6.237, 0.919, 21.093], [7.648, 2.676, 20.61], [7.486, 9.806, 18.415], [-0.124, 6.17, 20.81], [10.058, 4.416, 22.624], [1.453, 0.974, 19.026], [0.991, 0.919, 21.101], [8.906, 6.166, 22.196], [6.576, 2.773, 16.761], [7.368, 8.215, 13.67], [6.24, 7.919, 21.092], [3.689, 8.11, 18.424], [2.401, 6.312, 18.535], [5.987, 9.444, 17.168], [1.688, 4.08, 16.389], [2.399, 2.665, 20.619], [7.814, 5.87, 18.501], [5.121, 2.669, 20.805], [7.74, 2.577, 18.503], [0.798, 1.806, 16.627], [9.867, 6.581, 15.57], [6.586, 6.147, 16.811], [4.128, 3.711, 12.454], [6.363, 6.484, 14.257], [0.904, 5.441, 15.264], [8.455, 4.186, 11.998], [4.732, 4.543, 15.033], [4.161, 5.853, 17.707], [1.446, 6.952, 14.049], [-0.012, 1.392, 14.15], [7.093, 3.275, 14.245], [5.266, 7.709, 17.384], [9.49, 7.79, 13.486], [3.886, 6.302, 13.388]]}, "run_times": ["melt and quench of 2 cells with the learned potential PET-MAD, 64 runs (158 atoms): 1,996 to 6,061 s each on 4 vCPUs (AMD EPYC, Intel Xeon).", "r²SCAN relaxation, 128 runs (158 atoms): 222 to 3,724 s each on 16 vCPUs (AMD EPYC, Intel Xeon).", "HSE06 single point, 4 runs (158 atoms): 370 to 707 s each on 16 vCPUs (AMD EPYC, Intel Xeon)."]}